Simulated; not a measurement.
{"formula": "SrLaCoFeO6", "space_group": "Cm", "property": "band gap and magnetic moments under pressure", "method": {"name": "r²SCAN+U (U = 2.3 eV on Co and 2.5 eV on Fe), from cells of slightly less and more volume with the shape and atoms relaxed, at 0 K", "program": "dft", "known_error": "In our tests of r²SCAN on nine mostly stiff crystals without moments, the gap's dE/d ln V was on average 1.0 eV from the measured one and its dE/dP 7 meV per GPa, though a soft crystal's error per GPa can be many times that, and those tests say nothing of a magnet's slopes."}, "notes": ["The remaining notes are on the crystal's structure and ground state.", "In our tests on oxides, the gap in r²SCAN with a U missed measured ones by 0.5 eV on average, and was about as often too wide as too narrow.", "r²SCAN+U can choose the wrong magnetic order, or give one to a crystal that really has none."], "caution": "Some of these results are doubtful; see the notes after them.", "structure": {"cell": {"a": 9.417, "b": 5.428, "c": 5.477, "beta": 125.46}, "sites": [["Sr", "2a", 0, 0, 0], ["La", "2a", 0.4993, 0, 0.4966], ["Co", "2a", 0.75, 0, 0.2497], ["Fe", "2a", 0.2496, 0, 0.7493], ["O", "2a", 0.5025, 0, 0.9518], ["O", "2a", 0.9969, 0, 0.5355], ["O", "4b", 0.2261, 0.2569, 0.4754], ["O", "4b", 0.2732, 0.2499, 0.0308]], "relaxed_in": "r²SCAN+U (U = 2.3 eV on Co and 2.5 eV on Fe)", "starting_structure": "a calculated one from the Materials Project"}, "values": {"gap_slope_with_pressure_meV_per_GPa": 19.2, "gap_slope_with_log_volume_eV": -3.33, "least_direct_gap_slope_with_log_volume_eV": null, "log_moment_slope_with_log_volume": 0.43, "hydrostatic_bulk_modulus_GPa": 174}, "ground_state": {"method": "r²SCAN+U", "program": "dft", "energy_above_hull_meV_per_atom": 2, "band_gap_eV": 0.18, "magnetic_order": "ferromagnetic"}, "notes_on_the_results": {"notes": ["With 1% less and more volume (steps of 0.01 in ln V), and the shape and atoms relaxed, in the same magnetic order, the pressure changes by +1.78 and −1.69 GPa, which is a bulk modulus of 174 GPa. Each 1% of volume changes a by 0.33%, b by 0.33% and c by 0.34%, and the angles too.", "The r²SCAN+U gap changes by +32 meV when squeezed and by −35 meV when stretched, so dE/d ln V is −3.33 eV and dE/dP is 19.2 meV per GPa.", "The least direct gap changes by +34 meV when squeezed and by −39 meV when stretched. Those make no single slope. The squeezed side alone gives a dE/d ln V of −3.37 eV and the stretched side −3.87, and neither counts as a result.", "The integral of the spin density's size, which is 0.64 μB per atom, changes by −0.41% when squeezed and by +0.45% when stretched, so d ln m/d ln V is 0.43. The net moment doesn't change.", "Its elastic constants didn't settle whether the structure is mechanically stable, and these results are for it with its symmetry kept.", "The remaining notes are on the crystal's structure and ground state.", "The crystal's relaxation began in space group R3m with 20 atoms in the primitive cell, and didn't keep that symmetry."]}, "run_times": {"this_property": ["r²SCAN+U relaxation in a fixed cell, 7 runs (80 atoms, 48 k-points, spin-polarised): from 4.0 min (1 step) to 8.8 min (4 steps) on 16 vCPUs (AMD EPYC), summing to 47 min.", "r²SCAN+U single point, 3 runs (10 atoms, 7×7×7 k-mesh, spin-polarised): 16 to 24 s each on 16 vCPUs (AMD EPYC), summing to 60 s.", "r²SCAN+U single point with band energies, 3 runs (10 atoms, 7×7×7 k-mesh, bands at 286 k-points, spin-polarised): 33 to 42 s each on 16 vCPUs (AMD EPYC), summing to 1.9 min.", "Together these used 13 vCPU-hours."]}}